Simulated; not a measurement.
{"formula": "Sr2Pd15Au2", "space_group": "R-3m", "property": "Bader charges", "method": {"name": "r²SCAN, with Bader's analysis of the density", "program": "our DFT code", "known_error": "In our tests on over 100 crystals, our DFT code's and VASP's mean charges of an element differed by 0.01 e in the median, and by about 0.3 e at most, in perchlorates, where our DFT code's match a calculation with all the electrons."}, "notes": ["Sites are numbered by element in the order of the structure's list, and are given only where an element's atoms differ by 0.05 e or more.", "A Bader charge is not an oxidation state: in a salt it's usually smaller, and in an alloy it also counts how the atoms share the space.", "Our own script averages the atoms' charges, and gives any maximum of the density on a bond between two like atoms of a non-metal or metalloid to those atoms.", "Electrons between the atoms, as in an electride, count as an atom's unless the density has a maximum there.", "The values leave out spin–orbit coupling."], "values": {"mean_charges_e": {"Sr": 1.45, "Pd": -0.17, "Au": -0.17}, "charges_of_unlike_sites_e": {"Pd1": -0.09, "Pd2": -0.16, "Pd3": -0.21}, "mean_basin_volumes_Å3": {"Sr": 17.6, "Pd": 17.2, "Au": 19.0}}, "structure": {"cell": {"a": 9.226, "c": 13.493}, "sites": [["Sr", "6c", 0, 0, 0.3417], ["Pd", "9d", 0.5, 0, 0.5], ["Pd", "18f", 0.2994, 0, 0], ["Pd", "18h", 0.1653, 0.8347, 0.4882], ["Au", "6c", 0, 0, 0.1019]], "relaxed_in": "r²SCAN", "starting_structure": "a calculated one from the Alexandria database"}, "ground_state": {"method": "r²SCAN", "program": "our DFT code", "energy_above_hull_meV_per_atom": 37, "magnetic_order": "none"}, "run_times": {"this_property": ["Our DFT code, r²SCAN single point with Bader charges (19 atoms, 7×7×7 k-mesh): 24 s on 16 vCPUs (Intel Xeon)."]}}